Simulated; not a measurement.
{"formula": "H4B2O4", "space_group": "P2_1/c", "property": "relaxed structure and ground state", "method": {"name": "PBE+D3", "program": "dft", "in_general": "The crystal is relaxed with density functional theory in a plane-wave PAW code, using PBE+D3, with spin. That is PBE, a GGA functional, with the D3(BJ) correction for dispersion forces. DFT starts from a learned potential's guess (PET-MAD or PET-OMat) where that lies near the starting structure, and from the starting structure too where the guess goes far. A few collinear magnetic orders are tried wherever a moment survives, and the relaxation keeps the starting symmetry unless such an order lowers it. All this is at 0 K, for perfectly ordered crystals, without zero-point energy, spin–orbit coupling or a Hubbard U."}, "notes": ["Its formula, as written here, counts as 2 formula units."], "structure": {"cell": {"a": 7.523, "b": 7.62, "c": 7.196, "beta": 117.69}, "sites": [["H", "4e", 0.0661, 0.1989, 0.0638], ["H", "4e", 0.1995, 0.5658, 0.6983], ["H", "4e", 0.3396, 0.6211, 0.345], ["H", "4e", 0.3776, 0.1581, 0.8812], ["B", "4e", 0.0813, 0.5771, 0.084], ["B", "4e", 0.423, 0.0826, 0.4234], ["O", "4e", 0.0553, 0.7442, 0.559], ["O", "4e", 0.2435, 0.0564, 0.2451], ["O", "4e", 0.2533, 0.5229, 0.2566], ["O", "4e", 0.4765, 0.2454, 0.9781]], "relaxed_in": "PBE+D3", "starting_structure": "a measured one from the Crystallography Open Database", "before_relaxation": {"space_group": "P2_1/c", "cell": {"a": 7.409, "b": 7.666, "c": 7.042, "beta": 116.04}, "sites": [["H", "4e", 0.048, 0.211, 0.042], ["H", "4e", 0.208, 0.546, 0.708], ["H", "4e", 0.328, 0.605, 0.334], ["H", "4e", 0.392, 0.176, 0.901], ["B", "4e", 0.08, 0.5763, 0.0839], ["B", "4e", 0.4235, 0.0816, 0.4243], ["O", "4e", 0.0537, 0.7468, 0.5591], ["O", "4e", 0.2462, 0.0551, 0.2479], ["O", "4e", 0.2498, 0.5226, 0.2543], ["O", "4e", 0.4758, 0.2485, 0.9797]]}}, "values": {"volume_Å3_per_atom": 9.13, "density_g_per_cm3": 1.63, "formation_energy_eV_per_atom": -1.387, "band_gap_eV": 4.65, "least_direct_gap_eV": 4.65, "magnetic_order": "none"}, "measured": ["Measured at an unlisted temperature: a = 7.409 Å, b = 7.666 Å, c = 7.042 Å and β = 116.04° (Baber et al., New Journal of Chemistry, 2003; COD 7050579). The relaxed volume is 1.6% larger. In the measured cell, the relaxed fractional coordinates put every atom but H within 0.03 Å of its measured place, and every H within 0.20 Å. A measured place of H is often rough, above all where it was found with X-rays, which hardly see H and put it too near the atom that it is bonded to."], "notes_on_the_results": {"notes": ["Relaxed H₄B₂O₄ (its formula unit is taken as H₂BO₂): space group P2_1/c, 40 atoms in the primitive cell, 9.13 Å³ per atom, 1.63 g/cm³", "Neighbours: H1, H2, H3 and H4 have 1 O at 0.99 to 1.00 Å, and face 1 O at 1.67 to 1.74 Å (O–H···O 162 to 166°). B1 and B2 have 2 O at 1.37 to 1.38 Å (116° apart) and 1 B at 1.72 Å. O1, O2, O3 and O4 have 1 H at 0.99 to 1.00 Å and 1 B at 1.37 to 1.38 Å.", "The strongest bonds, judged by their lengths, form separate H₄B₂O₄ groups, and the shortest contact between those is H–O at 1.67 Å. Between atoms other than H it is O–O at 2.65 Å.", "DFT ends in this structure both from the starting structure and from a learned potential's guess.", "Formation energy: −1.387 eV per atom, from H₂ molecules, α-rhombohedral B (space group R-3m) and O₂ molecules.", "Magnetism: no moments survive from a start with parallel spins.", "Band gap (PBE+D3): 4.65 eV, direct, at Γ. The valence bands are as high at a point near k = (0.03, 0, −0.22), to within 0.01 eV. Here k is in the reciprocal axes of the conventional cell."]}, "run_times": {"this_calculation": ["The learned potential PET-MAD, first guess at the structure, which DFT may not use (40 atoms): 18 s on 4 vCPUs (AMD EPYC).", "PBE+D3 single point, 2 runs (40 atoms, 36 k-points, spin-polarised): 5 to 7 s each on 16 vCPUs (AMD EPYC).", "PBE+D3 relaxation, 4 runs (40 atoms): from 5 s (16 k-points, 8 steps) to 14 s (36 k-points, 11 steps) on 16 vCPUs, summing to 37 s.", "PBE+D3 single point with band energies, 2 runs (40 atoms, 36 k-points): 4 s (bands at 16 k-points) and 7 s (bands at 75 k-points) on 16 vCPUs (AMD EPYC).", "s-dftd3, D3 dispersion energies at several volumes (40 atoms): 1 s on 4 vCPUs (Intel Xeon).", "Together these used 17 vCPU-minutes."]}}